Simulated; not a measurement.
{"formula": "La2Ir3ZnSn4", "space_group": "P-4m2", "property": "electric field gradients and quadrupole couplings", "method": {"name": "r²SCAN", "program": "dft", "known_error": "These runs use's own PAW data, which differ from the ground state's."}, "notes": ["The gradients are for atoms at rest. Vzz is the tensor's principal value of largest size. A coupling is the size of eQVzz/h, for the isotope's tabulated quadrupole moment Q (Stone, IAEA, INDC(NDS)-0833, 2021). A site's number counts its element's sites in the structure's order.", "Spin–orbit coupling is left out, which can move the gradients at and beside Ir and Sn. In our tests it moved some heavy elements' by next to nothing, and Bi's in Bi₂Se₃ by over half."], "caution": "Some of these results are doubtful; see the notes after them.", "values": {"sites": {"La": {"Vzz_1e21_V_per_m2": 6.89, "asymmetry": 0.6, "isotope": "139La", "quadrupole_coupling_size_MHz": 34.3, "highest_NQR_line_MHz": 7.08}, "Ir1": {"Vzz_1e21_V_per_m2": -4.92, "asymmetry": 0.0, "Vzz_axis": "along c", "isotope": "191Ir", "quadrupole_coupling_size_MHz": 97.0, "highest_NQR_line_MHz": 48.5}, "Ir2": {"Vzz_1e21_V_per_m2": 2.31, "asymmetry": 0.27, "Vzz_axis": "at right angles to c", "isotope": "191Ir", "quadrupole_coupling_size_MHz": 45.5, "highest_NQR_line_MHz": 23.0}, "Zn": {"Vzz_1e21_V_per_m2": -0.93, "asymmetry": 0.0, "isotope": "67Zn", "quadrupole_coupling_size_MHz": 2.75, "highest_NQR_line_MHz": 0.825}, "Sn1": {"Vzz_1e21_V_per_m2": -6.72, "asymmetry": 0.0}, "Sn2": {"Vzz_1e21_V_per_m2": -6.1, "asymmetry": 0.0}, "Sn3": {"Vzz_1e21_V_per_m2": 8.01, "asymmetry": 0.02}}}, "structure": {"cell": {"a": 4.538, "c": 10.831}, "sites": [["La", "2g", 0, 0.5, 0.2516], ["Ir", "1a", 0, 0, 0], ["Ir", "2g", 0, 0.5, 0.628], ["Zn", "1b", 0.5, 0.5, 0], ["Sn", "1c", 0.5, 0.5, 0.5], ["Sn", "1d", 0, 0, 0.5], ["Sn", "2g", 0, 0.5, 0.8672]], "relaxed_in": "r²SCAN", "starting_structure": "a calculated one from the Alexandria database"}, "ground_state": {"method": "r²SCAN", "program": "dft", "energy_above_hull_meV_per_atom": 59, "magnetic_order": "none"}, "notes_on_the_results": {"notes": ["At Ir2, a coarser mesh of k-points changes the gradient by 9%.", "By Löwdin's projections in the DFT code, Ir1's d orbitals hold 8.30 electrons, and dxy + dx²−y² − (dxz + dyz)/2 − dz² is +0.02, with z along the axis of Vzz; Ir2's d orbitals hold 8.25 electrons, and dxy + dx²−y² − (dxz + dyz)/2 − dz² is +0.03, with z along the axis of Vzz. These counts move charge from anions to cations, so they compare only between sites with like neighbours, and to about 0.03 electron. A positive imbalance makes Vzz more positive, but uneven p orbitals, which aren't counted, often outweigh it.", "The gradient at Ir1 and Ir2 is less sure than the known error says.", "At La, Zn, Sn1, Sn2 and Sn3, a coarser mesh of k-points may change the gradient by up to a quarter, or by 0.04 × 10²¹ V/m² where it is small."]}, "run_times": {"this_property": ["r²SCAN single point with electric field gradients (10 atoms, 1,690 k-points): 2.3 min on 4 vCPUs (Intel Xeon).", "r²SCAN single point with electric field gradients on a coarser k-mesh as a check (10 atoms, 784 k-points): 1.8 min on 4 vCPUs (Intel Xeon).", "r²SCAN single point (10 atoms, 384 k-points): 63 s on 4 vCPUs (Intel Xeon).", "Together these used 21 vCPU-minutes."]}}